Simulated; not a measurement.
{"formula": "Mg2InSbO6", "space_group": "R3", "property": "surface energy and band edges", "of": {"face": "(0 1 -1 2)", "terminations": ["O, with O at 0.19 Å and 2 Mg at 0.44 Å beneath it as cut", "2 O, with InSb at 0.36 Å beneath it as cut"]}, "method": {"name": "r²SCAN on a slab", "program": "dft"}, "notes": ["The cut breaks 6.8 Mg–O (2.02 to 2.05 Å), 3.4 In–O (2.10 Å) and 3.4 Sb–O (1.98 Å) bonds per nm², for the two new faces together.", "The slab's two sides differ, so its energy and stress are their means, and any pair of numbers is in the order of the terminations.", "The slab is bare and stoichiometric. A learned potential (PET-OMat) chose its cut.", "The values leave out spin–orbit coupling.", "The remaining notes are on the crystal's structure and ground state.", "The gap in r²SCAN is typically 20 to 30% too narrow, by our tests."], "caution": "Some of these results are doubtful; see the notes after them.", "values": {"mean_surface_energy_J_per_m2": null, "ionisation_energy_eV": null, "electron_affinity_eV": null}, "structure": {"cell": {"a": 5.248, "c": 14.098}, "sites": [["Mg", "3a", 0, 0, 0], ["Mg", "3a", 0, 0, 0.4945], ["In", "3a", 0, 0, 0.2109], ["Sb", "3a", 0, 0, 0.7011], ["O", "9b", 0.0105, 0.7154, 0.6064], ["O", "9b", 0.0281, 0.345, 0.7673]], "relaxed_in": "r²SCAN", "starting_structure": "a calculated one, made by putting other elements into a structure from the Materials Project or the Crystallography Open Database and relaxing it with the learned potential PET-OMat", "slab": {"atoms": 50, "thickness_A": 19.1, "surface_cell": {"a": 5.25, "b": 5.59, "gamma": 90.0}}}, "ground_state": {"method": "r²SCAN", "program": "dft", "energy_above_hull_meV_per_atom": 0, "magnetic_order": "none"}, "notes_on_the_results": {"notes": ["As cut, the slab has an electric field inside, from a polar cut or from charge that passes between its sides, and it wasn't relaxed. Another termination of this face needn't have one. Such a field tilts a slab's levels, and makes its energy depend on its thickness. So its figures are unreliable, and none is given as a value."], "on_the_method": {"known_error": "None applies, since it gives no value."}}, "run_times": {"this_property": ["The learned potential PET-OMat, first guess at the structure, which DFT may not use (10 atoms): 11 s on 4 vCPUs (AMD EPYC).", "The learned potential PET-OMat, screening and relaxations of candidate slabs, 6 runs (at most 128 atoms): from 1.8 min (1 face) to 5.5 min (14 faces) on 16 vCPUs, summing to 17 min.", "r²SCAN single point, 21 runs: from 14 s (50 atoms, 16 k-points, cell with vacuum) to 5.2 min (100 atoms, 64 k-points, cell with vacuum) on 16 vCPUs, summing to 27 min.", "r²SCAN single point, 8 runs: from 11 s (10 atoms, 112 k-points) to 65 s (20 atoms, 63 k-points) on 4 vCPUs, summing to 4.6 min.", "r²SCAN relaxation in a fixed cell, 2 runs (9 k-points, cell with vacuum): 34 s (60 atoms, 7 steps) and 41 s (40 atoms, 10 steps) on 16 vCPUs (AMD EPYC).", "r²SCAN single point with band energies (60 atoms, 12 k-points, bands at 29 k-points, cell with vacuum): 58 s on 16 vCPUs (AMD EPYC).", "r²SCAN single point with band energies (10 atoms, 4×4×4 k-mesh, bands at 1 k-point): 21 s on 4 vCPUs (Intel Xeon).", "HSE06 single point with band energies (10 atoms, 4×4×4 k-mesh, bands at 2 k-points): 26 s on 16 vCPUs (AMD EPYC).", "HSE06 single point (40 atoms, 6 k-points, cell with vacuum): 53 s on 16 vCPUs (AMD EPYC).", "Together these used 13 vCPU-hours.", "These runs were for 7 cuts of its faces together."]}}